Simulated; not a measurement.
{"formula": "Sr2Pd6AlAs", "space_group": "R-3m", "property": "relaxed structure and formation energy", "method": {"name": "r²SCAN", "program": "dft", "known_error": "On alloys and other crystals with few anions or none in our tests, it missed measured formation enthalpies by 0.05 eV per atom and volumes by 1.5% on average. Its competing phases and elements may have used any of our builds. Put on one zero, their energies agreed within 0.13 meV per atom in nine of ten, but about one magnetic run in fifty ended in another state."}, "notes": ["A learned potential took the relaxation's first steps, and DFT finished it. No distortion of lower symmetry was looked for, except any that an order of spins or orbitals brings, so the crystal may be unstable against one.", "The hull is built from a list of measured and predicted phases of these elements, in the same method. Most of those were relaxed by a learned potential and then loosely by DFT, which in a few left the potential's cell as it was.", "In our tests the cohesive energies of 22 transition metals missed by 0.4 eV per atom on average, and a compound carries its elements' errors in proportion.", "The formation energy is relative to fcc Sr (ferromagnetic in r²SCAN, unlike the real metal; the moments lower that metal by about 8 meV per Sr atom), fcc Pd (ferromagnetic in r²SCAN, unlike the real metal; the moments lower that metal by about 10 meV per Pd atom), fcc Al and black As (not its usual form).", "Our list of phases has no other structure of this formula, so none was compared."], "caution": "Some of these results are doubtful; see the notes after them.", "structure": {"cell": {"a": 6.633, "c": 16.619}, "sites": [["Sr", "6c", 0, 0, 0.2824], ["Pd", "18h", 0.1365, 0.8635, 0.1141], ["Al", "3a", 0, 0, 0], ["As", "3b", 0, 0, 0.5]], "relaxed_in": "r²SCAN", "before_relaxation": {"source": "a calculated one from the Alexandria database", "space_group": "R-3m", "cell": {"a": 6.685, "c": 16.793}, "sites": [["Sr", "6c", 0, 0, 0.2811], ["Pd", "18h", 0.1371, 0.8629, 0.1133], ["Al", "3a", 0, 0, 0], ["As", "3b", 0, 0, 0.5]]}}, "values": {"formation_energy_eV_per_atom": -0.697, "energy_above_hull_meV_per_atom": 103, "cohesive_energy_eV_per_atom": 4.16, "band_gap_eV": 0.0, "states_at_fermi_level_per_eV_per_atom": 0.11, "unenhanced_sommerfeld_coefficient_mJ_per_K2_per_mol_of_atoms": 0.26, "density_g_per_cm3": 7.2, "volume_Å3_per_atom": 21.11, "magnetic_order": "none", "dimensions_of_bonding": 3, "is_polar": false, "nearest_neighbours_Å": {"Pd–As": 2.42, "Pd–Al": 2.46, "Sr–Pd": 3.21}, "neighbours": {"Sr": "12 Pd (3 at 3.21, 6 at 3.50 and 3 at 3.55 Å) and 1 As at 3.62 Å [3 more As at 4.29 Å]", "Pd": "1 As at 2.42 Å, 1 Al at 2.46 Å, 4 Pd (2 at 2.72 and 2 at 2.86 Å) and 4 Sr (1 at 3.21, 2 at 3.50 and 1 at 3.55 Å)", "Al": "6 Pd at 2.46 Å", "As": "6 Pd at 2.42 Å and 2 Sr at 3.62 Å"}, "shortest_distances_of_other_pairs_Å": {"Sr–Al": 3.92}, "lowest_mixture_of_other_formulas": [{"formula": "Pd2Al", "space_group": "Pnma", "share_of_atoms": 0.3, "formation_energy_eV_per_atom": -0.828, "structure_is_from": "the Materials Project"}, {"formula": "SrPd2", "space_group": "Fd-3m", "share_of_atoms": 0.3, "formation_energy_eV_per_atom": -0.661, "structure_is_from": "the Materials Project"}, {"formula": "SrPd3As", "space_group": "I4_1md", "share_of_atoms": 0.25, "formation_energy_eV_per_atom": -0.761, "structure_is_by_analogy": true}, {"formula": "SrPdAs", "space_group": "I4_1md", "share_of_atoms": 0.15, "formation_energy_eV_per_atom": -1.082, "structure_is_from": "OQMD"}], "energy_above_that_mixture_meV_per_atom": 103}, "notes_on_the_results": {"notes": ["The states at the Fermi level are averaged over about 0.1 eV. Its bands overlap so little that this average may be what gives it most of them, so they and the Sommerfeld coefficient are only rough.", "No lower state came from starting with parallel spins.", "It has no gap, as the valence and conduction bands overlap, by at least 0.05 eV.", "Its bands, in r²SCAN, touch or overlap only slightly, and that functional can close a real gap."]}, "run_times": {"relaxation_and_ground_state": ["The learned potential PET-MAD, first guess at the structure, which DFT may not use (10 atoms): 18 s on 4 vCPUs (Intel Xeon).", "r²SCAN single point, 5 runs (10 atoms): from 8 s (196 k-points, light settings) to 18 s (196 k-points, spin-polarised, light settings) on 4 vCPUs (AMD EPYC), summing to 61 s.", "r²SCAN relaxation (10 atoms, 6×6×6 k-mesh, 5 steps): 9 s on 16 vCPUs (AMD EPYC).", "r²SCAN single point with band energies, 2 runs (10 atoms, 6×6×6 k-mesh): 11 s (bands at 111 k-points) and 18 s (bands at 417 k-points) on 16 vCPUs.", "r²SCAN single point with band energies (10 atoms, 6×6×6 k-mesh, bands at 26 k-points): 14 s on 4 vCPUs (AMD EPYC).", "Together these used 16 vCPU-minutes."]}}